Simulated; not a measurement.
{"formula": "K3Fe(PO4)2", "space_group": "P-3m1", "property": "band gap", "method": {"name": "HSE06, without phonons or spin–orbit coupling", "program": "dft", "known_error": "In our tests on 44 magnetic insulators of 3d metals, HSE06 missed the measured gap, mostly an edge of absorption, by 0.7 eV on average, and was usually too wide."}, "notes": ["Whether the gap is direct is judged in the zone of the magnetic cell, which is twice as large as the crystal's primitive cell and folds its bands.", "Excitations within a partly filled d shell can absorb light far below this gap.", "The remaining notes are on the crystal's structure and ground state.", "r²SCAN+U can choose the wrong magnetic order, or give one to a crystal that really has none."], "caution": "The crystal's structure or ground state is in some doubt; see the notes after the results.", "structure": {"cell": {"a": 5.388, "c": 7.499}, "sites": [["K", "1a", 0, 0, 0], ["K", "2d", "1/3", "2/3", 0.2702], ["Fe", "1b", 0, 0, 0.5], ["P", "2d", "1/3", "2/3", 0.726], ["O", "2d", "1/3", "2/3", 0.9269], ["O", "6i", 0.1768, 0.8232, 0.6556]], "relaxed_in": "r²SCAN+U (U = 2.5 eV on Fe)", "starting_structure": "a calculated one, made by putting other elements into a structure from the Materials Project or the Crystallography Open Database and relaxing it with the learned potential PET-OMat"}, "values": {"band_gap_eV": 3.21, "gap_type": "direct", "least_direct_gap_eV": 3.21, "sizes_of_the_largest_moments_within_atomic_spheres_μB": {"Fe": 4.13}}, "ground_state": {"method": "r²SCAN+U", "program": "dft", "energy_above_hull_meV_per_atom": 11, "band_gap_eV": 2.1, "magnetic_order": "antiferromagnetic"}, "notes_on_the_results": {"notes": ["The remaining notes are on the crystal's structure and ground state.", "The crystal lies 11 meV per atom above another structure of this formula, one built by analogy with a form of Na₃FeP₂O₈, in space group C2/c."]}, "run_times": {"this_property": ["HSE06 single point with band energies (28 atoms, 30 k-points, bands at 6 k-points, spin-polarised): 62 s on 16 vCPUs (AMD EPYC)."]}}